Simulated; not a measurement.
{"formula": "CuMnTeS", "space_group": "R3m", "property": "magnetic moments under pressure", "method": {"name": "r²SCAN, from cells of slightly less and more volume with the shape and atoms relaxed, at 0 K", "program": "dft", "known_error": "In our tests of r²SCAN on three strongly magnetic metals, the net moment's fall with pressure was within 12% of the measured one in two of them, but three times too small in YFe₂, and in 29 crystals whose d ln m/d ln V was 1 or more, another meta-GGA found no magnetic order in half, and typically differed by a factor of two in the rest."}, "notes": ["The values leave out spin–orbit coupling.", "The remaining notes are on the crystal's structure and ground state.", "A non-collinear magnetic order, of which none was calculated, may be lower.", "Without a U, r²SCAN can turn an insulating sulfide or selenide with moments into a metal, as r²SCAN did GaV₄S₈ in our tests, though most such metals had no gap in HSE06 either.", "r²SCAN can give a metal moments that are too large, or that the real one lacks, and can choose the wrong order."], "caution": "The crystal's structure or ground state is in some doubt; see the notes after the results.", "structure": {"cell": {"a": 3.969, "c": 20.346}, "sites": [["Cu", "3a", 0, 0, 0], ["Mn", "3a", 0, 0, 0.4779], ["Te", "3a", 0, 0, 0.6132], ["S", "3a", 0, 0, 0.1112]], "relaxed_in": "r²SCAN", "starting_structure": "a calculated one from the Alexandria database"}, "values": {"log_moment_slope_with_log_volume": 0.26, "hydrostatic_bulk_modulus_GPa": 58.6}, "ground_state": {"method": "r²SCAN", "program": "dft", "energy_above_hull_meV_per_atom": 77, "magnetic_order": "antiferromagnetic"}, "notes_on_the_results": {"notes": ["With 2% less and more volume (steps of 0.02 in ln V), and the shape and atoms relaxed, in the same magnetic order, the pressure changes by +1.22 and −1.13 GPa, which is a bulk modulus of 58.6 GPa. Each 1% of volume changes a by 0.34% and c by 0.33%.", "The integral of the spin density's size, which is 1.19 μB per atom, changes by −0.54% when squeezed and by +0.49% when stretched, so d ln m/d ln V is 0.26.", "The remaining notes are on the crystal's structure and ground state.", "In its magnetic order, a distortion strains the crystal by up to 1.5% and shifts atoms by up to 0.01 Å, which is averaged out in the structure that is given."]}, "run_times": {"this_property": ["r²SCAN relaxation in a fixed cell, 9 runs (8 atoms, 480 k-points, spin-polarised): from 19 s (2 steps) to 62 s (3 steps) on 16 vCPUs, summing to 4.9 min."]}}